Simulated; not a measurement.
{"series": "interstitial O in a stack of SiO₂ on 4H-SiC(11-20), by its depth at interface 1, 4H-SiC(11-20) under SiO₂", "what_changes": "its depth, and with it the local bonds and strain, and the potential of any built-in field, which in a glass is an accident of this small cell", "about": "These values are gathered from the members' own records, and the series may have further members that aren't given here. A pair of members is compared in the methods that have both. The methods disagree on it if two put it in opposite orders, each by more than any stated margin, and it's otherwise too close to tell if one is within that margin. Signs are counted likewise. A percentage is null where the mean size is within the margin. Agreement between methods doesn't show that they're right.", "quantities": [{"quantity": "the formation energy of charge 0, in eV, with atoms exchanged with their elements", "methods_and_checks": ["Plane-wave PAW DFT, with waves that fade out about a cutoff of 510 eV and end at 561, the one k-point (¼, ¼, ¼) and 0.01 eV of Gaussian smearing. The meta-GGA r²SCAN and the screened hybrid HSE06 each relaxed all the atoms, at a fixed lattice. Each cell is a periodic stack of 200 to 350 atoms or so, and a charge's images are corrected for in a model of layered dielectrics. Each charge has the lowest form that a search found near that site with the charge kept at the defect. Where a level lies outside the stack's gap, one of its charges is only metastable, and may lie several eV over a form that gives its carrier to the bands. A layer's band edges are calculated apart, in the same functional on a k-mesh, and lined up by the potential at its inner atoms. They are the bulk material's, and lack a thin layer's confinement, though a monolayer's are those of the lone sheet. A crystal's have r²SCAN's shift from spin–orbit coupling, which nothing else has, and a glass's lie in the tails of its bands. Against 10 measured levels of dangling bonds at Si and SiC under SiO₂, HSE06 was 0.58 eV off on average (28% of the gap). That failed our check, as it did no better between like cases than predicting no change. On Si its +1/0 levels were on average 0.31 eV too low (28%), and its 0/−1 levels 0.13 eV too high (12%). On SiC those of a C adatom over a second-layer C, which may not be the measured centre, were 2.01 eV too high (62%). On the hollow site, which was tried afterwards, its +1/0 level was 0.43 eV too low (13%), and its 0/−1 level 0.92 eV too high (28%). Against 46 measured levels of main-group defects in bulk crystals, placed in the middle of such stacks' channels, HSE06 gave a value for 43, and was 0.13 eV off on average (7% of the gap). That missed our marks, but beat predicting no change between like cases. Against 24 measured levels of transition metals placed likewise, HSE06 was 0.18 eV off on average (13% of the gap). That passed our check. Against 9 measured levels in insulators, which are less surely assigned, HSE06 gave a value for 7, and was 0.54 eV off on average (8% of the insulator's calculated gap), mostly too low. That missed our marks, but beat predicting no change between like cases. Against 36 measured valence offsets at insulators, HSE06 was 0.73 eV off on average (36% of their size), mostly too low. That missed our marks, but beat predicting no change between like cases. HSE06's isotropic hyperfine couplings were a median of 22% from 9 measured ones. That missed our marks, but beat predicting no change between like cases."], "members": [{"member": "7.4 Å into the 4H-SiC from interface 2, 4H-SiC(11-20) under SiO₂ (started beside C90)", "HSE06": 1.03, "HISS": 0.91, "r²SCAN": 0.96}, {"member": "1.4 Å into the 4H-SiC from interface 1, 4H-SiC(11-20) under SiO₂ (started beside C132)", "note": "In HSE06 these atoms have left their sites in the clean stack, by up to 1.5 Å: in charge +2, +1, 0, −1 and −2, C150. The energies and levels of such a charge include that rearrangement. In HSE06's charge +2 and +1 the defect's rebonding has left C156 short of a bond, about 3 Å away and 0.8 Å into the 4H-SiC from interface 1, 4H-SiC(11-20) under SiO₂. In charge +1 an unpaired electron is centred there. A carrier on such an atom counts as staying at the defect, but the place given and the model of the images don't follow it there. In HSE06's charge +2, +1, 0, −1 and −2 one of the stack's own H atoms has left its bond (Si149–H162), which makes another defect. Its energy and levels include that reaction. In HSE06's charge +2 and +1 the added atom has pushed one of the stack's own over 2 Å away. The place given is the added atom's, and the trap may lie several Å from it."}, {"member": "0.8 Å into the 4H-SiC from interface 1, 4H-SiC(11-20) under SiO₂ (started beside O215)", "note": "In HSE06's charge −1 and −2 the defect's rebonding has left C158 short of a bond, about 5 Å away and 1.0 Å into the 4H-SiC from interface 1, 4H-SiC(11-20) under SiO₂. In charge −1 an unpaired electron is centred there. A carrier on such an atom counts as staying at the defect, but the place given and the model of the images don't follow it there. In HSE06's charge +2, +1 and 0 the added atom has displaced one of the stack's own, which leaves O215 as the interstitial. A cell of twice the area moves HSE06's energy of charge −2 by +0.22 eV, so the values aren't converged to better than that.", "HISS": -1.73, "r²SCAN": -1.64}, {"member": "0.0 Å into the amorphous SiO₂ from interface 1, 4H-SiC(11-20) under SiO₂ (started beside C146)", "note": "In HSE06 these atoms have left their sites in the clean stack, by up to 2.9 Å: in charge +2 and +1, C146. The energies and levels of such a charge include that rearrangement. In HSE06's charge +2, +1, −1 and −2 the added atom has pushed one of the stack's own over 2 Å away. The place given is the added atom's, and the trap may lie several Å from it.", "HSE06": -0.87, "HISS": -1.18, "r²SCAN": -0.93}, {"member": "0.1 Å into the amorphous SiO₂ from interface 1, 4H-SiC(11-20) under SiO₂ (started beside O216)", "note": "In HSE06's charge −1 and −2 the defect's rebonding has left C158 short of a bond, about 5 Å away and 1.0 Å into the 4H-SiC from interface 1, 4H-SiC(11-20) under SiO₂. In charge −1 an unpaired electron is centred there. A carrier on such an atom counts as staying at the defect, but the place given and the model of the images don't follow it there. A cell of twice the area moves HSE06's energy of charge −2 by +0.22 eV, so the values aren't converged to better than that.", "HSE06": -0.92, "HISS": -1.24, "r²SCAN": -0.98}, {"member": "1.7 Å into the amorphous SiO₂ from interface 1, 4H-SiC(11-20) under SiO₂ (started beside O210)", "note": "In HSE06's charge −1 and −2 the defect's rebonding has left C146 short of a bond, about 5 Å away and 0.9 Å into the 4H-SiC from interface 1, 4H-SiC(11-20) under SiO₂. In charge −1 an unpaired electron is centred there. A carrier on such an atom counts as staying at the defect, but the place given and the model of the images don't follow it there. ", "HISS": 0.69, "r²SCAN": 0.6}, {"member": "3.5 Å into the amorphous SiO₂ from interface 1, 4H-SiC(11-20) under SiO₂ (started beside O245)", "note": "In HSE06's charge −1 the added atom has displaced one of the stack's own, which leaves O245 as the interstitial. The place given is that one's, but the near atoms are centred on the added atom. A cell of twice the area moves HSE06's energy of charge 0 by -0.22 eV, so the values aren't converged to better than that."}]}, {"quantity": "the level 0/−1, in eV over the valence edge of 4H-SiC", "methods_and_checks": ["Plane-wave PAW DFT, with waves that fade out about a cutoff of 510 eV and end at 561, the one k-point (¼, ¼, ¼) and 0.01 eV of Gaussian smearing. The meta-GGA r²SCAN and the screened hybrid HSE06 each relaxed all the atoms, at a fixed lattice. Each cell is a periodic stack of 200 to 350 atoms or so, and a charge's images are corrected for in a model of layered dielectrics. Each charge has the lowest form that a search found near that site with the charge kept at the defect. Where a level lies outside the stack's gap, one of its charges is only metastable, and may lie several eV over a form that gives its carrier to the bands. A layer's band edges are calculated apart, in the same functional on a k-mesh, and lined up by the potential at its inner atoms. They are the bulk material's, and lack a thin layer's confinement, though a monolayer's are those of the lone sheet. A crystal's have r²SCAN's shift from spin–orbit coupling, which nothing else has, and a glass's lie in the tails of its bands. Against 10 measured levels of dangling bonds at Si and SiC under SiO₂, HSE06 was 0.58 eV off on average (28% of the gap). That failed our check, as it did no better between like cases than predicting no change. On Si its +1/0 levels were on average 0.31 eV too low (28%), and its 0/−1 levels 0.13 eV too high (12%). On SiC those of a C adatom over a second-layer C, which may not be the measured centre, were 2.01 eV too high (62%). On the hollow site, which was tried afterwards, its +1/0 level was 0.43 eV too low (13%), and its 0/−1 level 0.92 eV too high (28%). Against 46 measured levels of main-group defects in bulk crystals, placed in the middle of such stacks' channels, HSE06 gave a value for 43, and was 0.13 eV off on average (7% of the gap). That missed our marks, but beat predicting no change between like cases. Against 24 measured levels of transition metals placed likewise, HSE06 was 0.18 eV off on average (13% of the gap). That passed our check. Against 9 measured levels in insulators, which are less surely assigned, HSE06 gave a value for 7, and was 0.54 eV off on average (8% of the insulator's calculated gap), mostly too low. That missed our marks, but beat predicting no change between like cases. Against 36 measured valence offsets at insulators, HSE06 was 0.73 eV off on average (36% of their size), mostly too low. That missed our marks, but beat predicting no change between like cases. HSE06's isotropic hyperfine couplings were a median of 22% from 9 measured ones. That missed our marks, but beat predicting no change between like cases."], "members": [{"member": "in charge 0, 7.4 Å into the 4H-SiC from interface 2, 4H-SiC(11-20) under SiO₂; in charge −1, 7.4 Å into the 4H-SiC from interface 2, 4H-SiC(11-20) under SiO₂ (started beside C90)", "note": "In HSE06 these two charges are never the lowest together.", "HISS": 4.04, "TASK": 3.36, "r²SCAN": 3.02}, {"member": "in charge 0, 1.4 Å into the 4H-SiC from interface 1, 4H-SiC(11-20) under SiO₂; in charge −1, 1.3 Å into the 4H-SiC from interface 1, 4H-SiC(11-20) under SiO₂ (started beside C132)", "note": "In HSE06 these two charges are never the lowest together. In HSE06 these atoms have left their sites in the clean stack, by up to 1.5 Å: in charge +2, +1, 0, −1 and −2, C150. The energies and levels of such a charge include that rearrangement. In HSE06's charge +2 and +1 the defect's rebonding has left C156 short of a bond, about 3 Å away and 0.8 Å into the 4H-SiC from interface 1, 4H-SiC(11-20) under SiO₂. In charge +1 an unpaired electron is centred there. A carrier on such an atom counts as staying at the defect, but the place given and the model of the images don't follow it there. In HSE06's charge +2, +1, 0, −1 and −2 one of the stack's own H atoms has left its bond (Si149–H162), which makes another defect. Its energy and levels include that reaction. In HSE06's charge +2 and +1 the added atom has pushed one of the stack's own over 2 Å away. The place given is the added atom's, and the trap may lie several Å from it."}, {"member": "in charge 0, 0.0 Å into the amorphous SiO₂ from interface 1, 4H-SiC(11-20) under SiO₂; in charge −1, 0.3 Å into the amorphous SiO₂ from interface 1, 4H-SiC(11-20) under SiO₂ (started beside C146)", "note": "In HSE06 these two charges are never the lowest together. In HSE06 these atoms have left their sites in the clean stack, by up to 2.9 Å: in charge +2 and +1, C146. The energies and levels of such a charge include that rearrangement. In HSE06's charge +2, +1, −1 and −2 the added atom has pushed one of the stack's own over 2 Å away. The place given is the added atom's, and the trap may lie several Å from it."}, {"member": "in charge 0, 0.8 Å into the 4H-SiC from interface 1, 4H-SiC(11-20) under SiO₂; in charge −1, 3.0 Å into the amorphous SiO₂ from interface 1, 4H-SiC(11-20) under SiO₂ (started beside O215)", "note": "In HSE06 these two charges are never the lowest together. In HSE06's charge −1 and −2 the defect's rebonding has left C158 short of a bond, about 5 Å away and 1.0 Å into the 4H-SiC from interface 1, 4H-SiC(11-20) under SiO₂. In charge −1 an unpaired electron is centred there. A carrier on such an atom counts as staying at the defect, but the place given and the model of the images don't follow it there. In HSE06's charge +2, +1 and 0 the added atom has displaced one of the stack's own, which leaves O215 as the interstitial. A cell of twice the area moves HSE06's energy of charge −2 by +0.22 eV, so the values aren't converged to better than that.", "HSE06": 2.87, "HISS": 3.12, "TASK": 2.2, "r²SCAN": 2.19}, {"member": "in charge 0, 0.1 Å into the amorphous SiO₂ from interface 1, 4H-SiC(11-20) under SiO₂; in charge −1, 3.0 Å into the amorphous SiO₂ from interface 1, 4H-SiC(11-20) under SiO₂ (started beside O216)", "note": "In HSE06 these two charges are never the lowest together. In HSE06's charge −1 and −2 the defect's rebonding has left C158 short of a bond, about 5 Å away and 1.0 Å into the 4H-SiC from interface 1, 4H-SiC(11-20) under SiO₂. In charge −1 an unpaired electron is centred there. A carrier on such an atom counts as staying at the defect, but the place given and the model of the images don't follow it there. A cell of twice the area moves HSE06's energy of charge −2 by +0.22 eV, so the values aren't converged to better than that.", "HSE06": 2.28, "r²SCAN": 1.53}, {"member": "in charge 0, 1.7 Å into the amorphous SiO₂ from interface 1, 4H-SiC(11-20) under SiO₂; in charge −1, 2.7 Å into the amorphous SiO₂ from interface 1, 4H-SiC(11-20) under SiO₂ (started beside O210)", "note": "In HSE06's charge −1 and −2 the defect's rebonding has left C146 short of a bond, about 5 Å away and 0.9 Å into the 4H-SiC from interface 1, 4H-SiC(11-20) under SiO₂. In charge −1 an unpaired electron is centred there. A carrier on such an atom counts as staying at the defect, but the place given and the model of the images don't follow it there. ", "HSE06": 0.67, "HISS": 0.74, "TASK": -0.34, "r²SCAN": -0.07}, {"member": "in charge 0, 3.5 Å into the amorphous SiO₂ from interface 1, 4H-SiC(11-20) under SiO₂; in charge −1, 3.5 Å into the amorphous SiO₂ from interface 1, 4H-SiC(11-20) under SiO₂ (started beside O245)", "note": "In HSE06 these two charges are never the lowest together. In HSE06's charge −1 the added atom has displaced one of the stack's own, which leaves O245 as the interstitial. The place given is that one's, but the near atoms are centred on the added atom. A cell of twice the area moves HSE06's energy of charge 0 by -0.22 eV, so the values aren't converged to better than that.", "HSE06": 1.76, "HISS": 1.87}]}, {"quantity": "the formation energy of charge −1, in eV, with atoms exchanged with their elements and the Fermi level at the valence edge of 4H-SiC", "methods_and_checks": ["Plane-wave PAW DFT, with waves that fade out about a cutoff of 510 eV and end at 561, the one k-point (¼, ¼, ¼) and 0.01 eV of Gaussian smearing. The meta-GGA r²SCAN and the screened hybrid HSE06 each relaxed all the atoms, at a fixed lattice. Each cell is a periodic stack of 200 to 350 atoms or so, and a charge's images are corrected for in a model of layered dielectrics. Each charge has the lowest form that a search found near that site with the charge kept at the defect. Where a level lies outside the stack's gap, one of its charges is only metastable, and may lie several eV over a form that gives its carrier to the bands. A layer's band edges are calculated apart, in the same functional on a k-mesh, and lined up by the potential at its inner atoms. They are the bulk material's, and lack a thin layer's confinement, though a monolayer's are those of the lone sheet. A crystal's have r²SCAN's shift from spin–orbit coupling, which nothing else has, and a glass's lie in the tails of its bands. Against 10 measured levels of dangling bonds at Si and SiC under SiO₂, HSE06 was 0.58 eV off on average (28% of the gap). That failed our check, as it did no better between like cases than predicting no change. On Si its +1/0 levels were on average 0.31 eV too low (28%), and its 0/−1 levels 0.13 eV too high (12%). On SiC those of a C adatom over a second-layer C, which may not be the measured centre, were 2.01 eV too high (62%). On the hollow site, which was tried afterwards, its +1/0 level was 0.43 eV too low (13%), and its 0/−1 level 0.92 eV too high (28%). Against 46 measured levels of main-group defects in bulk crystals, placed in the middle of such stacks' channels, HSE06 gave a value for 43, and was 0.13 eV off on average (7% of the gap). That missed our marks, but beat predicting no change between like cases. Against 24 measured levels of transition metals placed likewise, HSE06 was 0.18 eV off on average (13% of the gap). That passed our check. Against 9 measured levels in insulators, which are less surely assigned, HSE06 gave a value for 7, and was 0.54 eV off on average (8% of the insulator's calculated gap), mostly too low. That missed our marks, but beat predicting no change between like cases. Against 36 measured valence offsets at insulators, HSE06 was 0.73 eV off on average (36% of their size), mostly too low. That missed our marks, but beat predicting no change between like cases. HSE06's isotropic hyperfine couplings were a median of 22% from 9 measured ones. That missed our marks, but beat predicting no change between like cases."], "members": [{"member": "7.4 Å into the 4H-SiC from interface 2, 4H-SiC(11-20) under SiO₂ (started beside C90)", "HSE06": 4.54, "HISS": 4.95, "r²SCAN": 3.98}, {"member": "1.3 Å into the 4H-SiC from interface 1, 4H-SiC(11-20) under SiO₂ (started beside C132)", "note": "In HSE06 these atoms have left their sites in the clean stack, by up to 1.5 Å: in charge +2, +1, 0, −1 and −2, C150. The energies and levels of such a charge include that rearrangement. In HSE06's charge +2 and +1 the defect's rebonding has left C156 short of a bond, about 3 Å away and 0.8 Å into the 4H-SiC from interface 1, 4H-SiC(11-20) under SiO₂. In charge +1 an unpaired electron is centred there. A carrier on such an atom counts as staying at the defect, but the place given and the model of the images don't follow it there. In HSE06's charge +2, +1, 0, −1 and −2 one of the stack's own H atoms has left its bond (Si149–H162), which makes another defect. Its energy and levels include that reaction. In HSE06's charge +2 and +1 the added atom has pushed one of the stack's own over 2 Å away. The place given is the added atom's, and the trap may lie several Å from it.", "HSE06": 2.72, "HISS": 2.93, "r²SCAN": 2.04}, {"member": "0.3 Å into the amorphous SiO₂ from interface 1, 4H-SiC(11-20) under SiO₂ (started beside C146)", "note": "In HSE06 these atoms have left their sites in the clean stack, by up to 2.9 Å: in charge +2 and +1, C146. The energies and levels of such a charge include that rearrangement. In HSE06's charge +2, +1, −1 and −2 the added atom has pushed one of the stack's own over 2 Å away. The place given is the added atom's, and the trap may lie several Å from it."}, {"member": "2.7 Å into the amorphous SiO₂ from interface 1, 4H-SiC(11-20) under SiO₂ (started beside O210)", "note": "In HSE06's charge −1 and −2 the defect's rebonding has left C146 short of a bond, about 5 Å away and 0.9 Å into the 4H-SiC from interface 1, 4H-SiC(11-20) under SiO₂. In charge −1 an unpaired electron is centred there. A carrier on such an atom counts as staying at the defect, but the place given and the model of the images don't follow it there. ", "HSE06": 1.42, "HISS": 1.43, "r²SCAN": 0.53}, {"member": "3.0 Å into the amorphous SiO₂ from interface 1, 4H-SiC(11-20) under SiO₂ (started beside O215)", "note": "In HSE06's charge −1 and −2 the defect's rebonding has left C158 short of a bond, about 5 Å away and 1.0 Å into the 4H-SiC from interface 1, 4H-SiC(11-20) under SiO₂. In charge −1 an unpaired electron is centred there. A carrier on such an atom counts as staying at the defect, but the place given and the model of the images don't follow it there. In HSE06's charge +2, +1 and 0 the added atom has displaced one of the stack's own, which leaves O215 as the interstitial. A cell of twice the area moves HSE06's energy of charge −2 by +0.22 eV, so the values aren't converged to better than that.", "HISS": 1.39, "r²SCAN": 0.55}, {"member": "3.0 Å into the amorphous SiO₂ from interface 1, 4H-SiC(11-20) under SiO₂ (started beside O216)", "note": "In HSE06's charge −1 and −2 the defect's rebonding has left C158 short of a bond, about 5 Å away and 1.0 Å into the 4H-SiC from interface 1, 4H-SiC(11-20) under SiO₂. In charge −1 an unpaired electron is centred there. A carrier on such an atom counts as staying at the defect, but the place given and the model of the images don't follow it there. A cell of twice the area moves HSE06's energy of charge −2 by +0.22 eV, so the values aren't converged to better than that.", "HISS": 1.4, "r²SCAN": 0.55}, {"member": "3.5 Å into the amorphous SiO₂ from interface 1, 4H-SiC(11-20) under SiO₂ (started beside O245)", "note": "In HSE06's charge −1 the added atom has displaced one of the stack's own, which leaves O245 as the interstitial. The place given is that one's, but the near atoms are centred on the added atom. A cell of twice the area moves HSE06's energy of charge 0 by -0.22 eV, so the values aren't converged to better than that."}]}, {"quantity": "the level 0/−2, in eV over the valence edge of 4H-SiC", "methods_and_checks": ["Plane-wave PAW DFT, with waves that fade out about a cutoff of 510 eV and end at 561, the one k-point (¼, ¼, ¼) and 0.01 eV of Gaussian smearing. The meta-GGA r²SCAN and the screened hybrid HSE06 each relaxed all the atoms, at a fixed lattice. Each cell is a periodic stack of 200 to 350 atoms or so, and a charge's images are corrected for in a model of layered dielectrics. Each charge has the lowest form that a search found near that site with the charge kept at the defect. Where a level lies outside the stack's gap, one of its charges is only metastable, and may lie several eV over a form that gives its carrier to the bands. A layer's band edges are calculated apart, in the same functional on a k-mesh, and lined up by the potential at its inner atoms. They are the bulk material's, and lack a thin layer's confinement, though a monolayer's are those of the lone sheet. A crystal's have r²SCAN's shift from spin–orbit coupling, which nothing else has, and a glass's lie in the tails of its bands. Against 10 measured levels of dangling bonds at Si and SiC under SiO₂, HSE06 was 0.58 eV off on average (28% of the gap). That failed our check, as it did no better between like cases than predicting no change. On Si its +1/0 levels were on average 0.31 eV too low (28%), and its 0/−1 levels 0.13 eV too high (12%). On SiC those of a C adatom over a second-layer C, which may not be the measured centre, were 2.01 eV too high (62%). On the hollow site, which was tried afterwards, its +1/0 level was 0.43 eV too low (13%), and its 0/−1 level 0.92 eV too high (28%). Against 46 measured levels of main-group defects in bulk crystals, placed in the middle of such stacks' channels, HSE06 gave a value for 43, and was 0.13 eV off on average (7% of the gap). That missed our marks, but beat predicting no change between like cases. Against 24 measured levels of transition metals placed likewise, HSE06 was 0.18 eV off on average (13% of the gap). That passed our check. Against 9 measured levels in insulators, which are less surely assigned, HSE06 gave a value for 7, and was 0.54 eV off on average (8% of the insulator's calculated gap), mostly too low. That missed our marks, but beat predicting no change between like cases. Against 36 measured valence offsets at insulators, HSE06 was 0.73 eV off on average (36% of their size), mostly too low. That missed our marks, but beat predicting no change between like cases. HSE06's isotropic hyperfine couplings were a median of 22% from 9 measured ones. That missed our marks, but beat predicting no change between like cases."], "members": [{"member": "in charge 0, 7.4 Å into the 4H-SiC from interface 2, 4H-SiC(11-20) under SiO₂; in charge −2, 6.8 Å into the 4H-SiC from interface 1, 4H-SiC(11-20) under SiO₂ (started beside C90)", "HSE06": 2.61, "HISS": 3.0, "TASK": 2.22, "r²SCAN": 2.14}, {"member": "in charge 0, 1.4 Å into the 4H-SiC from interface 1, 4H-SiC(11-20) under SiO₂; in charge −2, 1.1 Å into the 4H-SiC from interface 1, 4H-SiC(11-20) under SiO₂ (started beside C132)", "note": "In HSE06 these atoms have left their sites in the clean stack, by up to 1.5 Å: in charge +2, +1, 0, −1 and −2, C150. The energies and levels of such a charge include that rearrangement. In HSE06's charge +2 and +1 the defect's rebonding has left C156 short of a bond, about 3 Å away and 0.8 Å into the 4H-SiC from interface 1, 4H-SiC(11-20) under SiO₂. In charge +1 an unpaired electron is centred there. A carrier on such an atom counts as staying at the defect, but the place given and the model of the images don't follow it there. In HSE06's charge +2, +1, 0, −1 and −2 one of the stack's own H atoms has left its bond (Si149–H162), which makes another defect. Its energy and levels include that reaction. In HSE06's charge +2 and +1 the added atom has pushed one of the stack's own over 2 Å away. The place given is the added atom's, and the trap may lie several Å from it.", "HSE06": 3.5, "HISS": 3.97, "TASK": 3.31, "r²SCAN": 3.08}, {"member": "in charge 0, 0.0 Å into the amorphous SiO₂ from interface 1, 4H-SiC(11-20) under SiO₂; in charge −2, 0.7 Å into the amorphous SiO₂ from interface 1, 4H-SiC(11-20) under SiO₂ (started beside C146)", "note": "In HSE06 these atoms have left their sites in the clean stack, by up to 2.9 Å: in charge +2 and +1, C146. The energies and levels of such a charge include that rearrangement. In HSE06's charge +2, +1, −1 and −2 the added atom has pushed one of the stack's own over 2 Å away. The place given is the added atom's, and the trap may lie several Å from it."}, {"member": "in charge 0, 0.8 Å into the 4H-SiC from interface 1, 4H-SiC(11-20) under SiO₂; in charge −2, 2.9 Å into the amorphous SiO₂ from interface 1, 4H-SiC(11-20) under SiO₂ (started beside O215)", "note": "In HSE06's charge −1 and −2 the defect's rebonding has left C158 short of a bond, about 5 Å away and 1.0 Å into the 4H-SiC from interface 1, 4H-SiC(11-20) under SiO₂. In charge −1 an unpaired electron is centred there. A carrier on such an atom counts as staying at the defect, but the place given and the model of the images don't follow it there. In HSE06's charge +2, +1 and 0 the added atom has displaced one of the stack's own, which leaves O215 as the interstitial. A cell of twice the area moves HSE06's energy of charge −2 by +0.22 eV, so the values aren't converged to better than that.", "HSE06": 2.46, "HISS": 2.83, "TASK": 1.91, "r²SCAN": 1.93}, {"member": "in charge 0, 0.1 Å into the amorphous SiO₂ from interface 1, 4H-SiC(11-20) under SiO₂; in charge −2, 2.9 Å into the amorphous SiO₂ from interface 1, 4H-SiC(11-20) under SiO₂ (started beside O216)", "note": "In HSE06's charge −1 and −2 the defect's rebonding has left C158 short of a bond, about 5 Å away and 1.0 Å into the 4H-SiC from interface 1, 4H-SiC(11-20) under SiO₂. In charge −1 an unpaired electron is centred there. A carrier on such an atom counts as staying at the defect, but the place given and the model of the images don't follow it there. A cell of twice the area moves HSE06's energy of charge −2 by +0.22 eV, so the values aren't converged to better than that.", "HISS": 2.59, "TASK": 1.39, "r²SCAN": 1.6}, {"member": "in charge 0, 3.5 Å into the amorphous SiO₂ from interface 1, 4H-SiC(11-20) under SiO₂; in charge −2, 4.5 Å into the amorphous SiO₂ from interface 2, 4H-SiC(11-20) under SiO₂ (started beside O245)", "note": "In HSE06's charge −1 the added atom has displaced one of the stack's own, which leaves O245 as the interstitial. The place given is that one's, but the near atoms are centred on the added atom. A cell of twice the area moves HSE06's energy of charge 0 by -0.22 eV, so the values aren't converged to better than that."}]}, {"quantity": "the level −1/−2, in eV over the valence edge of 4H-SiC", "methods_and_checks": ["Plane-wave PAW DFT, with waves that fade out about a cutoff of 510 eV and end at 561, the one k-point (¼, ¼, ¼) and 0.01 eV of Gaussian smearing. The meta-GGA r²SCAN and the screened hybrid HSE06 each relaxed all the atoms, at a fixed lattice. Each cell is a periodic stack of 200 to 350 atoms or so, and a charge's images are corrected for in a model of layered dielectrics. Each charge has the lowest form that a search found near that site with the charge kept at the defect. Where a level lies outside the stack's gap, one of its charges is only metastable, and may lie several eV over a form that gives its carrier to the bands. A layer's band edges are calculated apart, in the same functional on a k-mesh, and lined up by the potential at its inner atoms. They are the bulk material's, and lack a thin layer's confinement, though a monolayer's are those of the lone sheet. A crystal's have r²SCAN's shift from spin–orbit coupling, which nothing else has, and a glass's lie in the tails of its bands. Against 10 measured levels of dangling bonds at Si and SiC under SiO₂, HSE06 was 0.58 eV off on average (28% of the gap). That failed our check, as it did no better between like cases than predicting no change. On Si its +1/0 levels were on average 0.31 eV too low (28%), and its 0/−1 levels 0.13 eV too high (12%). On SiC those of a C adatom over a second-layer C, which may not be the measured centre, were 2.01 eV too high (62%). On the hollow site, which was tried afterwards, its +1/0 level was 0.43 eV too low (13%), and its 0/−1 level 0.92 eV too high (28%). Against 46 measured levels of main-group defects in bulk crystals, placed in the middle of such stacks' channels, HSE06 gave a value for 43, and was 0.13 eV off on average (7% of the gap). That missed our marks, but beat predicting no change between like cases. Against 24 measured levels of transition metals placed likewise, HSE06 was 0.18 eV off on average (13% of the gap). That passed our check. Against 9 measured levels in insulators, which are less surely assigned, HSE06 gave a value for 7, and was 0.54 eV off on average (8% of the insulator's calculated gap), mostly too low. That missed our marks, but beat predicting no change between like cases. Against 36 measured valence offsets at insulators, HSE06 was 0.73 eV off on average (36% of their size), mostly too low. That missed our marks, but beat predicting no change between like cases. HSE06's isotropic hyperfine couplings were a median of 22% from 9 measured ones. That missed our marks, but beat predicting no change between like cases."], "members": [{"member": "in charge −1, 7.4 Å into the 4H-SiC from interface 2, 4H-SiC(11-20) under SiO₂; in charge −2, 6.8 Å into the 4H-SiC from interface 1, 4H-SiC(11-20) under SiO₂ (started beside C90)", "note": "In HSE06 these two charges are never the lowest together.", "HSE06": 1.7, "HISS": 1.95, "TASK": 1.08, "r²SCAN": 1.26}, {"member": "in charge −1, 1.3 Å into the 4H-SiC from interface 1, 4H-SiC(11-20) under SiO₂; in charge −2, 1.1 Å into the 4H-SiC from interface 1, 4H-SiC(11-20) under SiO₂ (started beside C132)", "note": "In HSE06 these two charges are never the lowest together. In HSE06 these atoms have left their sites in the clean stack, by up to 1.5 Å: in charge +2, +1, 0, −1 and −2, C150. The energies and levels of such a charge include that rearrangement. In HSE06's charge +2 and +1 the defect's rebonding has left C156 short of a bond, about 3 Å away and 0.8 Å into the 4H-SiC from interface 1, 4H-SiC(11-20) under SiO₂. In charge +1 an unpaired electron is centred there. A carrier on such an atom counts as staying at the defect, but the place given and the model of the images don't follow it there. In HSE06's charge +2, +1, 0, −1 and −2 one of the stack's own H atoms has left its bond (Si149–H162), which makes another defect. Its energy and levels include that reaction. In HSE06's charge +2 and +1 the added atom has pushed one of the stack's own over 2 Å away. The place given is the added atom's, and the trap may lie several Å from it.", "HSE06": 3.25, "HISS": 3.78, "TASK": 3.09, "r²SCAN": 2.96}, {"member": "in charge −1, 0.3 Å into the amorphous SiO₂ from interface 1, 4H-SiC(11-20) under SiO₂; in charge −2, 0.7 Å into the amorphous SiO₂ from interface 1, 4H-SiC(11-20) under SiO₂ (started beside C146)", "note": "In HSE06 these two charges are never the lowest together. In HSE06 these atoms have left their sites in the clean stack, by up to 2.9 Å: in charge +2 and +1, C146. The energies and levels of such a charge include that rearrangement. In HSE06's charge +2, +1, −1 and −2 the added atom has pushed one of the stack's own over 2 Å away. The place given is the added atom's, and the trap may lie several Å from it.", "HSE06": 1.93, "HISS": 2.4, "TASK": 1.55}, {"member": "in charge −1, 2.7 Å into the amorphous SiO₂ from interface 1, 4H-SiC(11-20) under SiO₂; in charge −2, 2.7 Å into the amorphous SiO₂ from interface 1, 4H-SiC(11-20) under SiO₂ (started beside O210)", "note": "In HSE06's charge −1 and −2 the defect's rebonding has left C146 short of a bond, about 5 Å away and 0.9 Å into the 4H-SiC from interface 1, 4H-SiC(11-20) under SiO₂. In charge −1 an unpaired electron is centred there. A carrier on such an atom counts as staying at the defect, but the place given and the model of the images don't follow it there. ", "HSE06": 1.83, "HISS": 2.29, "r²SCAN": 1.45}, {"member": "in charge −1, 3.0 Å into the amorphous SiO₂ from interface 1, 4H-SiC(11-20) under SiO₂; in charge −2, 2.9 Å into the amorphous SiO₂ from interface 1, 4H-SiC(11-20) under SiO₂ (started beside O215)", "note": "In HSE06 these two charges are never the lowest together. In HSE06's charge −1 and −2 the defect's rebonding has left C158 short of a bond, about 5 Å away and 1.0 Å into the 4H-SiC from interface 1, 4H-SiC(11-20) under SiO₂. In charge −1 an unpaired electron is centred there. A carrier on such an atom counts as staying at the defect, but the place given and the model of the images don't follow it there. In HSE06's charge +2, +1 and 0 the added atom has displaced one of the stack's own, which leaves O215 as the interstitial. A cell of twice the area moves HSE06's energy of charge −2 by +0.22 eV, so the values aren't converged to better than that.", "HSE06": 2.06, "TASK": 1.63, "r²SCAN": 1.67}, {"member": "in charge −1, 3.0 Å into the amorphous SiO₂ from interface 1, 4H-SiC(11-20) under SiO₂; in charge −2, 2.9 Å into the amorphous SiO₂ from interface 1, 4H-SiC(11-20) under SiO₂ (started beside O216)", "note": "In HSE06 these two charges are never the lowest together. In HSE06's charge −1 and −2 the defect's rebonding has left C158 short of a bond, about 5 Å away and 1.0 Å into the 4H-SiC from interface 1, 4H-SiC(11-20) under SiO₂. In charge −1 an unpaired electron is centred there. A carrier on such an atom counts as staying at the defect, but the place given and the model of the images don't follow it there. A cell of twice the area moves HSE06's energy of charge −2 by +0.22 eV, so the values aren't converged to better than that.", "HSE06": 2.06, "HISS": 2.54, "TASK": 1.64, "r²SCAN": 1.67}, {"member": "in charge −1, 3.5 Å into the amorphous SiO₂ from interface 1, 4H-SiC(11-20) under SiO₂; in charge −2, 4.5 Å into the amorphous SiO₂ from interface 2, 4H-SiC(11-20) under SiO₂ (started beside O245)", "note": "In HSE06 these two charges are never the lowest together. In HSE06's charge −1 the added atom has displaced one of the stack's own, which leaves O245 as the interstitial. The place given is that one's, but the near atoms are centred on the added atom. A cell of twice the area moves HSE06's energy of charge 0 by -0.22 eV, so the values aren't converged to better than that."}]}, {"quantity": "the formation energy of charge −2, in eV, with atoms exchanged with their elements and the Fermi level at the valence edge of 4H-SiC", "methods_and_checks": ["Plane-wave PAW DFT, with waves that fade out about a cutoff of 510 eV and end at 561, the one k-point (¼, ¼, ¼) and 0.01 eV of Gaussian smearing. The meta-GGA r²SCAN and the screened hybrid HSE06 each relaxed all the atoms, at a fixed lattice. Each cell is a periodic stack of 200 to 350 atoms or so, and a charge's images are corrected for in a model of layered dielectrics. Each charge has the lowest form that a search found near that site with the charge kept at the defect. Where a level lies outside the stack's gap, one of its charges is only metastable, and may lie several eV over a form that gives its carrier to the bands. A layer's band edges are calculated apart, in the same functional on a k-mesh, and lined up by the potential at its inner atoms. They are the bulk material's, and lack a thin layer's confinement, though a monolayer's are those of the lone sheet. A crystal's have r²SCAN's shift from spin–orbit coupling, which nothing else has, and a glass's lie in the tails of its bands. Against 10 measured levels of dangling bonds at Si and SiC under SiO₂, HSE06 was 0.58 eV off on average (28% of the gap). That failed our check, as it did no better between like cases than predicting no change. On Si its +1/0 levels were on average 0.31 eV too low (28%), and its 0/−1 levels 0.13 eV too high (12%). On SiC those of a C adatom over a second-layer C, which may not be the measured centre, were 2.01 eV too high (62%). On the hollow site, which was tried afterwards, its +1/0 level was 0.43 eV too low (13%), and its 0/−1 level 0.92 eV too high (28%). Against 46 measured levels of main-group defects in bulk crystals, placed in the middle of such stacks' channels, HSE06 gave a value for 43, and was 0.13 eV off on average (7% of the gap). That missed our marks, but beat predicting no change between like cases. Against 24 measured levels of transition metals placed likewise, HSE06 was 0.18 eV off on average (13% of the gap). That passed our check. Against 9 measured levels in insulators, which are less surely assigned, HSE06 gave a value for 7, and was 0.54 eV off on average (8% of the insulator's calculated gap), mostly too low. That missed our marks, but beat predicting no change between like cases. Against 36 measured valence offsets at insulators, HSE06 was 0.73 eV off on average (36% of their size), mostly too low. That missed our marks, but beat predicting no change between like cases. HSE06's isotropic hyperfine couplings were a median of 22% from 9 measured ones. That missed our marks, but beat predicting no change between like cases."], "members": [{"member": "6.8 Å into the 4H-SiC from interface 1, 4H-SiC(11-20) under SiO₂ (started beside C90)", "HSE06": 6.24, "HISS": 6.9, "r²SCAN": 5.25}, {"member": "1.1 Å into the 4H-SiC from interface 1, 4H-SiC(11-20) under SiO₂ (started beside C132)", "note": "In HSE06 these atoms have left their sites in the clean stack, by up to 1.5 Å: in charge +2, +1, 0, −1 and −2, C150. The energies and levels of such a charge include that rearrangement. In HSE06's charge +2 and +1 the defect's rebonding has left C156 short of a bond, about 3 Å away and 0.8 Å into the 4H-SiC from interface 1, 4H-SiC(11-20) under SiO₂. In charge +1 an unpaired electron is centred there. A carrier on such an atom counts as staying at the defect, but the place given and the model of the images don't follow it there. In HSE06's charge +2, +1, 0, −1 and −2 one of the stack's own H atoms has left its bond (Si149–H162), which makes another defect. Its energy and levels include that reaction. In HSE06's charge +2 and +1 the added atom has pushed one of the stack's own over 2 Å away. The place given is the added atom's, and the trap may lie several Å from it.", "HSE06": 5.97, "HISS": 6.71, "r²SCAN": 5.0}, {"member": "0.7 Å into the amorphous SiO₂ from interface 1, 4H-SiC(11-20) under SiO₂ (started beside C146)", "note": "In HSE06 these atoms have left their sites in the clean stack, by up to 2.9 Å: in charge +2 and +1, C146. The energies and levels of such a charge include that rearrangement. In HSE06's charge +2, +1, −1 and −2 the added atom has pushed one of the stack's own over 2 Å away. The place given is the added atom's, and the trap may lie several Å from it."}, {"member": "2.7 Å into the amorphous SiO₂ from interface 1, 4H-SiC(11-20) under SiO₂ (started beside O210)", "note": "In HSE06's charge −1 and −2 the defect's rebonding has left C146 short of a bond, about 5 Å away and 0.9 Å into the 4H-SiC from interface 1, 4H-SiC(11-20) under SiO₂. In charge −1 an unpaired electron is centred there. A carrier on such an atom counts as staying at the defect, but the place given and the model of the images don't follow it there. ", "HSE06": 3.25, "HISS": 3.72, "r²SCAN": 1.98}, {"member": "2.9 Å into the amorphous SiO₂ from interface 1, 4H-SiC(11-20) under SiO₂ (started beside O216)", "note": "In HSE06's charge −1 and −2 the defect's rebonding has left C158 short of a bond, about 5 Å away and 1.0 Å into the 4H-SiC from interface 1, 4H-SiC(11-20) under SiO₂. In charge −1 an unpaired electron is centred there. A carrier on such an atom counts as staying at the defect, but the place given and the model of the images don't follow it there. A cell of twice the area moves HSE06's energy of charge −2 by +0.22 eV, so the values aren't converged to better than that.", "HISS": 3.94, "r²SCAN": 2.22}, {"member": "2.9 Å into the amorphous SiO₂ from interface 1, 4H-SiC(11-20) under SiO₂ (started beside O215)", "note": "In HSE06's charge −1 and −2 the defect's rebonding has left C158 short of a bond, about 5 Å away and 1.0 Å into the 4H-SiC from interface 1, 4H-SiC(11-20) under SiO₂. In charge −1 an unpaired electron is centred there. A carrier on such an atom counts as staying at the defect, but the place given and the model of the images don't follow it there. In HSE06's charge +2, +1 and 0 the added atom has displaced one of the stack's own, which leaves O215 as the interstitial. A cell of twice the area moves HSE06's energy of charge −2 by +0.22 eV, so the values aren't converged to better than that.", "HISS": 3.94, "r²SCAN": 2.22}, {"member": "4.5 Å into the amorphous SiO₂ from interface 2, 4H-SiC(11-20) under SiO₂ (started beside O245)", "note": "In HSE06's charge −1 the added atom has displaced one of the stack's own, which leaves O245 as the interstitial. The place given is that one's, but the near atoms are centred on the added atom. A cell of twice the area moves HSE06's energy of charge 0 by -0.22 eV, so the values aren't converged to better than that."}]}, {"quantity": "the level +1/0, in eV over the valence edge of 4H-SiC", "methods_and_checks": ["Plane-wave PAW DFT, with waves that fade out about a cutoff of 510 eV and end at 561, the one k-point (¼, ¼, ¼) and 0.01 eV of Gaussian smearing. The meta-GGA r²SCAN and the screened hybrid HSE06 each relaxed all the atoms, at a fixed lattice. Each cell is a periodic stack of 200 to 350 atoms or so, and a charge's images are corrected for in a model of layered dielectrics. Each charge has the lowest form that a search found near that site with the charge kept at the defect. Where a level lies outside the stack's gap, one of its charges is only metastable, and may lie several eV over a form that gives its carrier to the bands. A layer's band edges are calculated apart, in the same functional on a k-mesh, and lined up by the potential at its inner atoms. They are the bulk material's, and lack a thin layer's confinement, though a monolayer's are those of the lone sheet. A crystal's have r²SCAN's shift from spin–orbit coupling, which nothing else has, and a glass's lie in the tails of its bands. Against 10 measured levels of dangling bonds at Si and SiC under SiO₂, HSE06 was 0.58 eV off on average (28% of the gap). That failed our check, as it did no better between like cases than predicting no change. On Si its +1/0 levels were on average 0.31 eV too low (28%), and its 0/−1 levels 0.13 eV too high (12%). On SiC those of a C adatom over a second-layer C, which may not be the measured centre, were 2.01 eV too high (62%). On the hollow site, which was tried afterwards, its +1/0 level was 0.43 eV too low (13%), and its 0/−1 level 0.92 eV too high (28%). Against 46 measured levels of main-group defects in bulk crystals, placed in the middle of such stacks' channels, HSE06 gave a value for 43, and was 0.13 eV off on average (7% of the gap). That missed our marks, but beat predicting no change between like cases. Against 24 measured levels of transition metals placed likewise, HSE06 was 0.18 eV off on average (13% of the gap). That passed our check. Against 9 measured levels in insulators, which are less surely assigned, HSE06 gave a value for 7, and was 0.54 eV off on average (8% of the insulator's calculated gap), mostly too low. That missed our marks, but beat predicting no change between like cases. Against 36 measured valence offsets at insulators, HSE06 was 0.73 eV off on average (36% of their size), mostly too low. That missed our marks, but beat predicting no change between like cases. HSE06's isotropic hyperfine couplings were a median of 22% from 9 measured ones. That missed our marks, but beat predicting no change between like cases."], "members": [{"member": "in charge +1, 1.3 Å into the 4H-SiC from interface 1, 4H-SiC(11-20) under SiO₂; in charge 0, 1.4 Å into the 4H-SiC from interface 1, 4H-SiC(11-20) under SiO₂ (started beside C132)", "note": "In HSE06 these atoms have left their sites in the clean stack, by up to 1.5 Å: in charge +2, +1, 0, −1 and −2, C150. The energies and levels of such a charge include that rearrangement. In HSE06's charge +2 and +1 the defect's rebonding has left C156 short of a bond, about 3 Å away and 0.8 Å into the 4H-SiC from interface 1, 4H-SiC(11-20) under SiO₂. In charge +1 an unpaired electron is centred there. A carrier on such an atom counts as staying at the defect, but the place given and the model of the images don't follow it there. In HSE06's charge +2, +1, 0, −1 and −2 one of the stack's own H atoms has left its bond (Si149–H162), which makes another defect. Its energy and levels include that reaction. In HSE06's charge +2 and +1 the added atom has pushed one of the stack's own over 2 Å away. The place given is the added atom's, and the trap may lie several Å from it.", "HSE06": 0.94, "HISS": 1.33, "TASK": 0.58, "r²SCAN": 0.64}, {"member": "in charge +1, 0.9 Å into the 4H-SiC from interface 1, 4H-SiC(11-20) under SiO₂; in charge 0, 0.8 Å into the 4H-SiC from interface 1, 4H-SiC(11-20) under SiO₂ (started beside O215)", "note": "In HSE06 these two charges are never the lowest together. In HSE06's charge −1 and −2 the defect's rebonding has left C158 short of a bond, about 5 Å away and 1.0 Å into the 4H-SiC from interface 1, 4H-SiC(11-20) under SiO₂. In charge −1 an unpaired electron is centred there. A carrier on such an atom counts as staying at the defect, but the place given and the model of the images don't follow it there. In HSE06's charge +2, +1 and 0 the added atom has displaced one of the stack's own, which leaves O215 as the interstitial. A cell of twice the area moves HSE06's energy of charge −2 by +0.22 eV, so the values aren't converged to better than that.", "HSE06": 0.82, "HISS": 1.19, "TASK": 0.39, "r²SCAN": 0.45}, {"member": "in charge +1, 1.0 Å into the 4H-SiC from interface 1, 4H-SiC(11-20) under SiO₂; in charge 0, 0.0 Å into the amorphous SiO₂ from interface 1, 4H-SiC(11-20) under SiO₂ (started beside C146)", "note": "In HSE06 these two charges are never the lowest together. In HSE06 these atoms have left their sites in the clean stack, by up to 2.9 Å: in charge +2 and +1, C146. The energies and levels of such a charge include that rearrangement. In HSE06's charge +2, +1, −1 and −2 the added atom has pushed one of the stack's own over 2 Å away. The place given is the added atom's, and the trap may lie several Å from it.", "HSE06": 0.7, "HISS": 0.86, "TASK": 1.13, "r²SCAN": 0.49}, {"member": "in charge +1, 4.5 Å into the amorphous SiO₂ from interface 1, 4H-SiC(11-20) under SiO₂; in charge 0, 3.5 Å into the amorphous SiO₂ from interface 1, 4H-SiC(11-20) under SiO₂ (started beside O245)", "note": "In HSE06's charge −1 the added atom has displaced one of the stack's own, which leaves O245 as the interstitial. The place given is that one's, but the near atoms are centred on the added atom. A cell of twice the area moves HSE06's energy of charge 0 by -0.22 eV, so the values aren't converged to better than that."}]}, {"quantity": "the formation energy of charge +2, in eV, with atoms exchanged with their elements and the Fermi level at the valence edge of 4H-SiC", "methods_and_checks": ["Plane-wave PAW DFT, with waves that fade out about a cutoff of 510 eV and end at 561, the one k-point (¼, ¼, ¼) and 0.01 eV of Gaussian smearing. The meta-GGA r²SCAN and the screened hybrid HSE06 each relaxed all the atoms, at a fixed lattice. Each cell is a periodic stack of 200 to 350 atoms or so, and a charge's images are corrected for in a model of layered dielectrics. Each charge has the lowest form that a search found near that site with the charge kept at the defect. Where a level lies outside the stack's gap, one of its charges is only metastable, and may lie several eV over a form that gives its carrier to the bands. A layer's band edges are calculated apart, in the same functional on a k-mesh, and lined up by the potential at its inner atoms. They are the bulk material's, and lack a thin layer's confinement, though a monolayer's are those of the lone sheet. A crystal's have r²SCAN's shift from spin–orbit coupling, which nothing else has, and a glass's lie in the tails of its bands. Against 10 measured levels of dangling bonds at Si and SiC under SiO₂, HSE06 was 0.58 eV off on average (28% of the gap). That failed our check, as it did no better between like cases than predicting no change. On Si its +1/0 levels were on average 0.31 eV too low (28%), and its 0/−1 levels 0.13 eV too high (12%). On SiC those of a C adatom over a second-layer C, which may not be the measured centre, were 2.01 eV too high (62%). On the hollow site, which was tried afterwards, its +1/0 level was 0.43 eV too low (13%), and its 0/−1 level 0.92 eV too high (28%). Against 46 measured levels of main-group defects in bulk crystals, placed in the middle of such stacks' channels, HSE06 gave a value for 43, and was 0.13 eV off on average (7% of the gap). That missed our marks, but beat predicting no change between like cases. Against 24 measured levels of transition metals placed likewise, HSE06 was 0.18 eV off on average (13% of the gap). That passed our check. Against 9 measured levels in insulators, which are less surely assigned, HSE06 gave a value for 7, and was 0.54 eV off on average (8% of the insulator's calculated gap), mostly too low. That missed our marks, but beat predicting no change between like cases. Against 36 measured valence offsets at insulators, HSE06 was 0.73 eV off on average (36% of their size), mostly too low. That missed our marks, but beat predicting no change between like cases. HSE06's isotropic hyperfine couplings were a median of 22% from 9 measured ones. That missed our marks, but beat predicting no change between like cases."], "members": [{"member": "1.3 Å into the 4H-SiC from interface 1, 4H-SiC(11-20) under SiO₂ (started beside C132)", "note": "In HSE06 these atoms have left their sites in the clean stack, by up to 1.5 Å: in charge +2, +1, 0, −1 and −2, C150. The energies and levels of such a charge include that rearrangement. In HSE06's charge +2 and +1 the defect's rebonding has left C156 short of a bond, about 3 Å away and 0.8 Å into the 4H-SiC from interface 1, 4H-SiC(11-20) under SiO₂. In charge +1 an unpaired electron is centred there. A carrier on such an atom counts as staying at the defect, but the place given and the model of the images don't follow it there. In HSE06's charge +2, +1, 0, −1 and −2 one of the stack's own H atoms has left its bond (Si149–H162), which makes another defect. Its energy and levels include that reaction. In HSE06's charge +2 and +1 the added atom has pushed one of the stack's own over 2 Å away. The place given is the added atom's, and the trap may lie several Å from it."}, {"member": "1.0 Å into the 4H-SiC from interface 1, 4H-SiC(11-20) under SiO₂ (started beside C146)", "note": "In HSE06 these atoms have left their sites in the clean stack, by up to 2.9 Å: in charge +2 and +1, C146. The energies and levels of such a charge include that rearrangement. In HSE06's charge +2, +1, −1 and −2 the added atom has pushed one of the stack's own over 2 Å away. The place given is the added atom's, and the trap may lie several Å from it.", "HSE06": -2.93, "HISS": -3.63, "r²SCAN": -2.33}, {"member": "1.0 Å into the 4H-SiC from interface 1, 4H-SiC(11-20) under SiO₂ (started beside O215)", "note": "In HSE06's charge −1 and −2 the defect's rebonding has left C158 short of a bond, about 5 Å away and 1.0 Å into the 4H-SiC from interface 1, 4H-SiC(11-20) under SiO₂. In charge −1 an unpaired electron is centred there. A carrier on such an atom counts as staying at the defect, but the place given and the model of the images don't follow it there. In HSE06's charge +2, +1 and 0 the added atom has displaced one of the stack's own, which leaves O215 as the interstitial. A cell of twice the area moves HSE06's energy of charge −2 by +0.22 eV, so the values aren't converged to better than that.", "HSE06": -3.56, "HISS": -4.3, "r²SCAN": -2.86}]}, {"quantity": "the level +2/+1, in eV over the valence edge of 4H-SiC", "methods_and_checks": ["Plane-wave PAW DFT, with waves that fade out about a cutoff of 510 eV and end at 561, the one k-point (¼, ¼, ¼) and 0.01 eV of Gaussian smearing. The meta-GGA r²SCAN and the screened hybrid HSE06 each relaxed all the atoms, at a fixed lattice. Each cell is a periodic stack of 200 to 350 atoms or so, and a charge's images are corrected for in a model of layered dielectrics. Each charge has the lowest form that a search found near that site with the charge kept at the defect. Where a level lies outside the stack's gap, one of its charges is only metastable, and may lie several eV over a form that gives its carrier to the bands. A layer's band edges are calculated apart, in the same functional on a k-mesh, and lined up by the potential at its inner atoms. They are the bulk material's, and lack a thin layer's confinement, though a monolayer's are those of the lone sheet. A crystal's have r²SCAN's shift from spin–orbit coupling, which nothing else has, and a glass's lie in the tails of its bands. Against 10 measured levels of dangling bonds at Si and SiC under SiO₂, HSE06 was 0.58 eV off on average (28% of the gap). That failed our check, as it did no better between like cases than predicting no change. On Si its +1/0 levels were on average 0.31 eV too low (28%), and its 0/−1 levels 0.13 eV too high (12%). On SiC those of a C adatom over a second-layer C, which may not be the measured centre, were 2.01 eV too high (62%). On the hollow site, which was tried afterwards, its +1/0 level was 0.43 eV too low (13%), and its 0/−1 level 0.92 eV too high (28%). Against 46 measured levels of main-group defects in bulk crystals, placed in the middle of such stacks' channels, HSE06 gave a value for 43, and was 0.13 eV off on average (7% of the gap). That missed our marks, but beat predicting no change between like cases. Against 24 measured levels of transition metals placed likewise, HSE06 was 0.18 eV off on average (13% of the gap). That passed our check. Against 9 measured levels in insulators, which are less surely assigned, HSE06 gave a value for 7, and was 0.54 eV off on average (8% of the insulator's calculated gap), mostly too low. That missed our marks, but beat predicting no change between like cases. Against 36 measured valence offsets at insulators, HSE06 was 0.73 eV off on average (36% of their size), mostly too low. That missed our marks, but beat predicting no change between like cases. HSE06's isotropic hyperfine couplings were a median of 22% from 9 measured ones. That missed our marks, but beat predicting no change between like cases."], "members": [{"member": "in charge +2, 1.3 Å into the 4H-SiC from interface 1, 4H-SiC(11-20) under SiO₂; in charge +1, 1.3 Å into the 4H-SiC from interface 1, 4H-SiC(11-20) under SiO₂ (started beside C132)", "note": "In HSE06 these atoms have left their sites in the clean stack, by up to 1.5 Å: in charge +2, +1, 0, −1 and −2, C150. The energies and levels of such a charge include that rearrangement. In HSE06's charge +2 and +1 the defect's rebonding has left C156 short of a bond, about 3 Å away and 0.8 Å into the 4H-SiC from interface 1, 4H-SiC(11-20) under SiO₂. In charge +1 an unpaired electron is centred there. A carrier on such an atom counts as staying at the defect, but the place given and the model of the images don't follow it there. In HSE06's charge +2, +1, 0, −1 and −2 one of the stack's own H atoms has left its bond (Si149–H162), which makes another defect. Its energy and levels include that reaction. In HSE06's charge +2 and +1 the added atom has pushed one of the stack's own over 2 Å away. The place given is the added atom's, and the trap may lie several Å from it.", "HSE06": -0.06, "HISS": 0.09, "TASK": -0.4}, {"member": "in charge +2, 1.0 Å into the 4H-SiC from interface 1, 4H-SiC(11-20) under SiO₂; in charge +1, 1.0 Å into the 4H-SiC from interface 1, 4H-SiC(11-20) under SiO₂ (started beside C146)", "note": "In HSE06 these two charges are never the lowest together. In HSE06 these atoms have left their sites in the clean stack, by up to 2.9 Å: in charge +2 and +1, C146. The energies and levels of such a charge include that rearrangement. In HSE06's charge +2, +1, −1 and −2 the added atom has pushed one of the stack's own over 2 Å away. The place given is the added atom's, and the trap may lie several Å from it.", "HSE06": 1.35, "HISS": 1.58, "TASK": 1.04, "r²SCAN": 0.91}, {"member": "in charge +2, 1.0 Å into the 4H-SiC from interface 1, 4H-SiC(11-20) under SiO₂; in charge +1, 0.9 Å into the 4H-SiC from interface 1, 4H-SiC(11-20) under SiO₂ (started beside O215)", "note": "In HSE06 these two charges are never the lowest together. In HSE06's charge −1 and −2 the defect's rebonding has left C158 short of a bond, about 5 Å away and 1.0 Å into the 4H-SiC from interface 1, 4H-SiC(11-20) under SiO₂. In charge −1 an unpaired electron is centred there. A carrier on such an atom counts as staying at the defect, but the place given and the model of the images don't follow it there. In HSE06's charge +2, +1 and 0 the added atom has displaced one of the stack's own, which leaves O215 as the interstitial. A cell of twice the area moves HSE06's energy of charge −2 by +0.22 eV, so the values aren't converged to better than that.", "HISS": 1.38, "TASK": 0.98, "r²SCAN": 0.77}]}, {"quantity": "the formation energy of charge +1, in eV, with atoms exchanged with their elements and the Fermi level at the valence edge of 4H-SiC", "methods_and_checks": ["Plane-wave PAW DFT, with waves that fade out about a cutoff of 510 eV and end at 561, the one k-point (¼, ¼, ¼) and 0.01 eV of Gaussian smearing. The meta-GGA r²SCAN and the screened hybrid HSE06 each relaxed all the atoms, at a fixed lattice. Each cell is a periodic stack of 200 to 350 atoms or so, and a charge's images are corrected for in a model of layered dielectrics. Each charge has the lowest form that a search found near that site with the charge kept at the defect. Where a level lies outside the stack's gap, one of its charges is only metastable, and may lie several eV over a form that gives its carrier to the bands. A layer's band edges are calculated apart, in the same functional on a k-mesh, and lined up by the potential at its inner atoms. They are the bulk material's, and lack a thin layer's confinement, though a monolayer's are those of the lone sheet. A crystal's have r²SCAN's shift from spin–orbit coupling, which nothing else has, and a glass's lie in the tails of its bands. Against 10 measured levels of dangling bonds at Si and SiC under SiO₂, HSE06 was 0.58 eV off on average (28% of the gap). That failed our check, as it did no better between like cases than predicting no change. On Si its +1/0 levels were on average 0.31 eV too low (28%), and its 0/−1 levels 0.13 eV too high (12%). On SiC those of a C adatom over a second-layer C, which may not be the measured centre, were 2.01 eV too high (62%). On the hollow site, which was tried afterwards, its +1/0 level was 0.43 eV too low (13%), and its 0/−1 level 0.92 eV too high (28%). Against 46 measured levels of main-group defects in bulk crystals, placed in the middle of such stacks' channels, HSE06 gave a value for 43, and was 0.13 eV off on average (7% of the gap). That missed our marks, but beat predicting no change between like cases. Against 24 measured levels of transition metals placed likewise, HSE06 was 0.18 eV off on average (13% of the gap). That passed our check. Against 9 measured levels in insulators, which are less surely assigned, HSE06 gave a value for 7, and was 0.54 eV off on average (8% of the insulator's calculated gap), mostly too low. That missed our marks, but beat predicting no change between like cases. Against 36 measured valence offsets at insulators, HSE06 was 0.73 eV off on average (36% of their size), mostly too low. That missed our marks, but beat predicting no change between like cases. HSE06's isotropic hyperfine couplings were a median of 22% from 9 measured ones. That missed our marks, but beat predicting no change between like cases."], "members": [{"member": "1.3 Å into the 4H-SiC from interface 1, 4H-SiC(11-20) under SiO₂ (started beside C132)", "note": "In HSE06 these atoms have left their sites in the clean stack, by up to 1.5 Å: in charge +2, +1, 0, −1 and −2, C150. The energies and levels of such a charge include that rearrangement. In HSE06's charge +2 and +1 the defect's rebonding has left C156 short of a bond, about 3 Å away and 0.8 Å into the 4H-SiC from interface 1, 4H-SiC(11-20) under SiO₂. In charge +1 an unpaired electron is centred there. A carrier on such an atom counts as staying at the defect, but the place given and the model of the images don't follow it there. In HSE06's charge +2, +1, 0, −1 and −2 one of the stack's own H atoms has left its bond (Si149–H162), which makes another defect. Its energy and levels include that reaction. In HSE06's charge +2 and +1 the added atom has pushed one of the stack's own over 2 Å away. The place given is the added atom's, and the trap may lie several Å from it."}, {"member": "1.0 Å into the 4H-SiC from interface 1, 4H-SiC(11-20) under SiO₂ (started beside C146)", "note": "In HSE06 these atoms have left their sites in the clean stack, by up to 2.9 Å: in charge +2 and +1, C146. The energies and levels of such a charge include that rearrangement. In HSE06's charge +2, +1, −1 and −2 the added atom has pushed one of the stack's own over 2 Å away. The place given is the added atom's, and the trap may lie several Å from it.", "HSE06": -1.58, "HISS": -2.04, "r²SCAN": -1.42}, {"member": "0.9 Å into the 4H-SiC from interface 1, 4H-SiC(11-20) under SiO₂ (started beside O215)", "note": "In HSE06's charge −1 and −2 the defect's rebonding has left C158 short of a bond, about 5 Å away and 1.0 Å into the 4H-SiC from interface 1, 4H-SiC(11-20) under SiO₂. In charge −1 an unpaired electron is centred there. A carrier on such an atom counts as staying at the defect, but the place given and the model of the images don't follow it there. In HSE06's charge +2, +1 and 0 the added atom has displaced one of the stack's own, which leaves O215 as the interstitial. A cell of twice the area moves HSE06's energy of charge −2 by +0.22 eV, so the values aren't converged to better than that.", "HSE06": -2.34, "r²SCAN": -2.09}, {"member": "4.5 Å into the amorphous SiO₂ from interface 1, 4H-SiC(11-20) under SiO₂ (started beside O245)", "note": "In HSE06's charge −1 the added atom has displaced one of the stack's own, which leaves O245 as the interstitial. The place given is that one's, but the near atoms are centred on the added atom. A cell of twice the area moves HSE06's energy of charge 0 by -0.22 eV, so the values aren't converged to better than that.", "r²SCAN": 3.28}]}, {"quantity": "the level +2/0, in eV over the valence edge of 4H-SiC", "methods_and_checks": ["Plane-wave PAW DFT, with waves that fade out about a cutoff of 510 eV and end at 561, the one k-point (¼, ¼, ¼) and 0.01 eV of Gaussian smearing. The meta-GGA r²SCAN and the screened hybrid HSE06 each relaxed all the atoms, at a fixed lattice. Each cell is a periodic stack of 200 to 350 atoms or so, and a charge's images are corrected for in a model of layered dielectrics. Each charge has the lowest form that a search found near that site with the charge kept at the defect. Where a level lies outside the stack's gap, one of its charges is only metastable, and may lie several eV over a form that gives its carrier to the bands. A layer's band edges are calculated apart, in the same functional on a k-mesh, and lined up by the potential at its inner atoms. They are the bulk material's, and lack a thin layer's confinement, though a monolayer's are those of the lone sheet. A crystal's have r²SCAN's shift from spin–orbit coupling, which nothing else has, and a glass's lie in the tails of its bands. Against 10 measured levels of dangling bonds at Si and SiC under SiO₂, HSE06 was 0.58 eV off on average (28% of the gap). That failed our check, as it did no better between like cases than predicting no change. On Si its +1/0 levels were on average 0.31 eV too low (28%), and its 0/−1 levels 0.13 eV too high (12%). On SiC those of a C adatom over a second-layer C, which may not be the measured centre, were 2.01 eV too high (62%). On the hollow site, which was tried afterwards, its +1/0 level was 0.43 eV too low (13%), and its 0/−1 level 0.92 eV too high (28%). Against 46 measured levels of main-group defects in bulk crystals, placed in the middle of such stacks' channels, HSE06 gave a value for 43, and was 0.13 eV off on average (7% of the gap). That missed our marks, but beat predicting no change between like cases. Against 24 measured levels of transition metals placed likewise, HSE06 was 0.18 eV off on average (13% of the gap). That passed our check. Against 9 measured levels in insulators, which are less surely assigned, HSE06 gave a value for 7, and was 0.54 eV off on average (8% of the insulator's calculated gap), mostly too low. That missed our marks, but beat predicting no change between like cases. Against 36 measured valence offsets at insulators, HSE06 was 0.73 eV off on average (36% of their size), mostly too low. That missed our marks, but beat predicting no change between like cases. HSE06's isotropic hyperfine couplings were a median of 22% from 9 measured ones. That missed our marks, but beat predicting no change between like cases."], "members": [{"member": "in charge +2, 1.0 Å into the 4H-SiC from interface 1, 4H-SiC(11-20) under SiO₂; in charge 0, 0.8 Å into the 4H-SiC from interface 1, 4H-SiC(11-20) under SiO₂ (started beside O215)", "note": "In HSE06's charge −1 and −2 the defect's rebonding has left C158 short of a bond, about 5 Å away and 1.0 Å into the 4H-SiC from interface 1, 4H-SiC(11-20) under SiO₂. In charge −1 an unpaired electron is centred there. A carrier on such an atom counts as staying at the defect, but the place given and the model of the images don't follow it there. In HSE06's charge +2, +1 and 0 the added atom has displaced one of the stack's own, which leaves O215 as the interstitial. A cell of twice the area moves HSE06's energy of charge −2 by +0.22 eV, so the values aren't converged to better than that.", "HISS": 1.29, "TASK": 0.69, "r²SCAN": 0.61}, {"member": "in charge +2, 1.0 Å into the 4H-SiC from interface 1, 4H-SiC(11-20) under SiO₂; in charge 0, 0.0 Å into the amorphous SiO₂ from interface 1, 4H-SiC(11-20) under SiO₂ (started beside C146)", "note": "In HSE06 these atoms have left their sites in the clean stack, by up to 2.9 Å: in charge +2 and +1, C146. The energies and levels of such a charge include that rearrangement. In HSE06's charge +2, +1, −1 and −2 the added atom has pushed one of the stack's own over 2 Å away. The place given is the added atom's, and the trap may lie several Å from it.", "HSE06": 1.03, "TASK": 1.08, "r²SCAN": 0.7}]}]}